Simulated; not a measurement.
{"material": "amorphous Sb₁₉Te₆₅S₁₆", "family": "selector and phase-change alloys", "design": {"base": "Te", "second": "S", "second_percent": 16, "third": "Sb", "third_percent": 19, "fourth": null, "fourth_percent": 0}, "nominal_atomic_percent": {"S": 16.0, "Sb": 19.0, "Te": 65.0}, "method": "One cell of this glass, which learned potentials quenched from the melt and DFT then relaxed. One cell's values scatter about the glass's. The melts were cooled under a load, which was chosen to bring six trial glasses near their measured densities. So fast a quench leaves more disorder than a real glass has, and the composition may really crystallise or unmix. VASP then calculated the cells in r²SCAN+rVV10 at one k-point, without spin. A cell counts as relaxed if no force is over 0.15 eV/Å. A learned potential proposes how the ions follow a strain or a field, and directions in which it slides are pinned. That can leave one cell's modulus a fifth too high. The moduli are Voigt's averages, an upper bound. Neighbours are counted within 0.4 Å of the sum of their covalent radii but not across four-membered rings, and their means are over the atoms. The mean bond length averages each kind of bond's median. The formation energy is from the elements' crystals and molecules, whose runs had their own cutoff and k-meshes, with no correction. The electrons' responses are plain r²SCAN's. The spectrum is of independent electrons on a finer mesh, with the empty bands raised by HSE06's shift. Tauc's line is fitted where α is 100,000 to 400,000 per cm. The index is at 1550 nm, from that spectrum alone. The index leaves out the defects' absorption, below the Tauc gap or under 0.25 eV in r²SCAN. A nearly gapless cell's index can be a fifth from the others'.", "check_against_measurements": {"summary": "Against measurements on chalcogenide films and glasses, this method's mean error, and its root-mean-square error in a change, were: density 3% low and 4% (32 cases, and 1 with no value); Young's modulus 14% low and 20% (32 cases); index 7% high and 11% (18 cases); dielectric constant κ 4% high and 24% (8 cases, and 2 with no value); Tauc gap 22% low and 29% (27 cases). Over amorphous materials of all sorts, they were 1% high and 2% for 50 bond lengths, and 1% high and 13% for 53 coordination numbers. Between like materials the Tauc gap did no better than predicting no change. There were too few cases to judge dielectric constant κ. No formation energy or thermal conductivity was compared.", "properties": {"density": {"bar": "met", "least_change_taken_as_resolved": "10%"}, "Young's modulus": {"bar": "missed, with an error in a change of 20%, against a bar of 13% and 44% for predicting no change", "least_change_taken_as_resolved": "22%"}, "refractive index": {"bar": "missed, with an error in a change of 11%, against a bar of 3.5% and 22% for predicting no change", "least_change_taken_as_resolved": "13%"}, "mean bond length": {"bar": "missed, with an error in a change of 2.7% among films, against a bar of 2% and 22% for predicting no change", "least_change_taken_as_resolved": "4%"}, "mean coordination number": {"bar": "missed, with an error in a change of 13% (15% among films), against a bar of 10% and 69% for predicting no change", "least_change_taken_as_resolved": "17%"}}, "failed": {"Tauc gap, between like materials": "an error in a change of 29%, against a bar of 9% and 24% for predicting no change"}}, "atoms_in_the_cell": {"S": 16, "Sb": 18, "Te": 63}, "density_g_per_cm3": 5.402, "youngs_modulus_gpa": 17.081, "mean_coordination": 2.33, "mean_bond_length_angstrom": 2.755, "formation_energy_ev_per_atom": 0.012, "bulk_modulus_gpa": 16.684, "shear_modulus_gpa": 6.424, "failures": [], "structure_from_the_learned_potential": {"cubic_cell_side_angstrom": 14.703, "positions_angstrom": {"S": [[8.819, 12.09, 10.158], [4.451, 1.517, 12.22], [13.992, 11.247, 3.033], [10.704, 5.474, 2.782], [5.448, 12.849, 11.849], [1.509, 13.891, 3.042], [13.036, 2.5, 2.579], [3.344, 2.517, 8.885], [11.01, 3.092, 5.445], [2.856, 4.542, 11.997], [10.519, 0.01, 8.055], [5.751, 7.177, 11.901], [13.731, 5.397, 4.57], [5.526, 9.711, 9.542], [4.672, 14.177, 0.477], [13.429, 7.9, 2.742]], "Sb": [[6.743, 7.495, 9.657], [13.705, 2.562, 4.965], [6.546, 13.953, 2.1], [1.796, 11.429, 3.644], [0.855, 8.998, 13.273], [10.186, 12.239, 8.115], [6.137, 0.06, 13.257], [6.461, 12.837, 9.431], [11.381, 5.702, 5.36], [10.411, 2.804, 3.061], [13.841, 13.635, 2.427], [8.458, 0.659, 6.894], [4.663, 3.947, 10.399], [12.984, 14.696, 11.979], [13.148, 5.39, 2.11], [1.133, 3.039, 9.816], [4.462, 9.306, 11.752], [3.672, 3.215, 13.948]], "Te": [[7.75, 11.477, 13.565], [3.273, 13.868, 9.462], [3.847, 8.221, 5.395], [11.342, 8.913, 5.262], [12.752, 10.506, 11.238], [8.652, 8.739, 4.426], [12.1, 1.908, 9.784], [14.657, 6.252, 13.353], [2.086, 8.103, 10.839], [5.045, 14.555, 4.368], [0.815, 5.394, 7.975], [10.125, 6.369, 11.524], [9.161, 8.882, 10.928], [12.75, 5.286, 8.117], [13.764, 12.518, 14.041], [10.399, 14.559, 4.164], [10.265, 8.798, 8.124], [6.399, 2.093, 1.937], [7.601, 3.034, 4.199], [9.036, 1.664, 11.779], [10.239, 0.022, 0.669], [1.113, 0.643, 11.852], [10.285, 10.644, 14.355], [3.986, 4.797, 2.9], [14.568, 8.633, 6.277], [14.537, 1.087, 8.166], [9.526, 3.769, 8.228], [2.241, 11.345, 10.237], [5.633, 4.667, 6.486], [0.75, 11.37, 6.554], [1.834, 5.305, 1.079], [10.408, 12.226, 2.01], [2.389, 4.677, 5.364], [5.179, 7.337, 3.099], [8.8, 7.837, 0.616], [1.858, 2.148, 4.311], [5.811, 10.685, 2.762], [12.702, 2.85, 13.893], [8.199, 4.567, 10.604], [12.935, 4.05, 11.367], [12.945, 14.301, 5.159], [12.137, 7.231, 14.034], [13.318, 12.856, 9.803], [6.77, 4.223, 13.499], [4.272, 6.149, 8.539], [8.199, 5.704, 6.762], [3.077, 10.358, 7.779], [2.788, 8.292, 0.564], [3.507, 11.107, 0.901], [13.191, 9.422, 0.864], [6.472, 9.278, 0.1], [4.576, 11.913, 5.075], [7.33, 9.241, 6.787], [7.853, 12.56, 6.47], [1.383, 8.212, 3.946], [9.913, 13.772, 12.71], [1.136, 1.83, 14.338], [6.869, 0.928, 9.261], [12.906, 8.536, 9.293], [7.305, 5.527, 1.158], [1.699, 12.175, 13.394], [9.872, 3.148, 14.049], [2.222, 14.361, 6.961]]}}, "structure_relaxed_by_dft": {"cubic_cell_side_angstrom": 14.892, "positions_angstrom": {"S": [[8.928, 12.43, 10.315], [4.438, 1.524, 12.343], [14.062, 11.265, 3.202], [10.879, 5.47, 2.932], [5.571, 13.109, 12.024], [1.386, 13.914, 2.958], [13.128, 2.488, 2.652], [3.425, 2.553, 8.954], [11.166, 3.074, 5.578], [2.854, 4.592, 12.051], [10.523, 0.203, 8.146], [5.878, 7.145, 12.058], [13.996, 5.38, 4.599], [5.594, 9.835, 9.886], [4.798, 14.419, 0.503], [13.503, 7.962, 2.893]], "Sb": [[6.775, 7.616, 9.781], [13.983, 2.477, 5.006], [6.694, 14.042, 2.078], [1.735, 11.509, 3.591], [0.786, 9.315, 13.413], [10.181, 12.635, 8.199], [6.178, 0.168, 13.436], [6.54, 13.085, 9.661], [11.696, 5.598, 5.543], [10.649, 2.81, 3.17], [13.882, 13.606, 2.459], [8.419, 0.919, 7.101], [4.712, 3.968, 10.509], [13.111, 0.01, 12.087], [13.279, 5.513, 2.176], [1.173, 3.168, 9.713], [4.603, 9.257, 12.123], [3.502, 3.212, 14.009]], "Te": [[7.821, 11.677, 13.831], [3.355, 14.061, 9.554], [3.803, 8.004, 5.335], [11.353, 8.943, 5.447], [13.04, 10.664, 11.458], [8.69, 9.036, 4.783], [12.319, 1.984, 9.996], [14.741, 6.407, 13.343], [2.109, 8.315, 11.1], [5.144, 0.04, 4.202], [0.994, 5.471, 7.888], [10.316, 6.372, 11.678], [9.308, 8.888, 11.148], [13.118, 5.459, 8.203], [13.962, 12.708, 14.233], [10.547, 14.723, 4.322], [10.472, 9.064, 8.427], [6.478, 2.128, 2.155], [7.68, 3.521, 4.188], [9.197, 1.627, 11.951], [10.381, 0.003, 0.706], [1.046, 0.591, 11.859], [10.34, 10.827, 14.651], [3.91, 4.873, 2.582], [14.856, 8.66, 6.259], [14.866, 1.027, 8.199], [9.713, 3.909, 8.411], [2.348, 11.5, 10.282], [5.858, 4.563, 6.407], [0.882, 11.332, 6.631], [1.672, 5.477, 0.737], [10.492, 12.447, 2.156], [2.649, 4.55, 5.11], [5.241, 7.286, 3.063], [8.952, 8.006, 0.592], [1.828, 2.075, 4.068], [5.702, 10.986, 2.894], [12.934, 2.82, 14.092], [8.356, 4.579, 10.829], [13.317, 4.068, 11.642], [13.147, 14.461, 5.245], [12.255, 7.309, 14.272], [13.243, 12.992, 9.909], [6.908, 4.194, 13.763], [4.416, 6.157, 8.64], [8.314, 5.753, 6.876], [3.257, 10.425, 7.873], [2.799, 8.473, 0.48], [3.551, 11.281, 0.869], [13.252, 9.429, 0.959], [6.572, 9.387, 0.18], [4.416, 12.265, 5.046], [7.489, 9.728, 7.129], [7.784, 12.995, 6.554], [1.345, 8.211, 3.876], [10.042, 13.899, 12.971], [1.243, 1.457, 14.472], [6.904, 1.017, 9.53], [13.097, 8.661, 9.496], [7.5, 5.604, 1.132], [1.673, 12.204, 13.422], [10.127, 3.105, 14.197], [2.269, 14.499, 7.053]]}}, "run_times": ["melt and quench on a learned NEP in LAMMPS, and an anneal on PET-MAD-S 1.6, 6 runs (97 to 103 atoms): 981 to 1,093 s each on 4 vCPUs (AMD EPYC).", "r²SCAN+rVV10 relaxation in VASP, 5 runs (97 to 103 atoms): 1,197 to 2,748 s each on 16 vCPUs (AMD EPYC, Intel Xeon).", "r²SCAN response to a field in VASP, with no result, 2 runs: 119 to 125 s each on 16 vCPUs (AMD EPYC).", "r²SCAN+rVV10 elastic constants in VASP, 5 runs (97 to 103 atoms): 1,461 to 2,342 s each on 16 vCPUs (AMD EPYC).", "HSE06 levels in VASP, 3 runs (97 to 103 atoms): 186 to 255 s each on 16 vCPUs (AMD EPYC).", "r²SCAN optical spectrum in VASP, 3 runs (97 to 103 atoms): 466 to 827 s each on 16 vCPUs (AMD EPYC, Intel Xeon).", "r²SCAN response to a field in VASP (103 atoms): 11,139 s on 16 vCPUs (AMD EPYC)."]}